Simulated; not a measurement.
{"formula": "SrInGaF6", "space_group": "P312", "property": "large polarons", "method": {"name": "r²SCAN, by Fröhlich's model and Feynman's solution of it, from the band masses, the Born charges and the vibrations at Γ", "program": "dft", "known_error": "In our tests on six simple semiconductors and halides, the electrons' coupling lay within 20% of the value that follows from measurements in five (listed by Devreese, arXiv:cond-mat/0004497) and was half of it in CuCl (whose measured phonon we took from memory), and holes, edges of d or f bands and compounds of Pb, Bi or Po weren't tested."}, "notes": ["Spin–orbit coupling is left out. Where an edge is made of the levels of In, other than s levels, it can change that carrier's mass severalfold, and the other values change with the mass.", "Masses are in electron masses, at the polar phonons' energy from each band edge, and α is the Fröhlich coupling. The model leaves out short-range forces, which can trap a carrier whatever its α.", "Here k is in the reciprocal vectors of the cell that is given.", "The remaining notes are on the crystal's structure and ground state.", "The gap of a halide in r²SCAN is typically 25 to 35% too narrow, by our tests."], "caution": "Some of these results are doubtful; see the notes after them.", "values": {"electron_frohlich_coupling": null, "electron_polaron_binding_meV": null, "electron_polaron_mass_m_e": null, "hole_frohlich_coupling": null, "hole_polaron_binding_meV": null, "hole_polaron_mass_m_e": null, "mean_longitudinal_polar_phonon_meV": null}, "structure": {"cell": {"a": 5.924, "c": 5.395}, "sites": [["Sr", "1a", 0, 0, 0], ["In", "1d", "1/3", "2/3", 0.5], ["Ga", "1e", "2/3", "1/3", 0], ["F", "6l", 0.3961, 0.0721, 0.8014]], "relaxed_in": "r²SCAN", "starting_structure": "a calculated one from the Alexandria database"}, "ground_state": {"method": "r²SCAN", "program": "dft", "energy_above_hull_meV_per_atom": 114, "magnetic_order": "none"}, "notes_on_the_results": {"notes": ["A vibration at Γ is imaginary, at 39i cm⁻¹, so the crystal would distort. That vibration's kinetic energy is 58% F, 26% Sr and 12% Ga.", "ε∞ is 2.43. What follows is for the undistorted crystal, and leaves out any vibration that stays imaginary with the long wave's own field. By the others, 1/ε∞ − 1/ε₀, as a mean over directions, is 0.333. The longitudinal polar modes that screen most lie between 9 and 62 meV. One mean stands for them only roughly. Of all this, only ε∞ counts as a value.", "Electrons, at A: the conductivity mass is 0.62, and α uses ⟨√m⟩² = 0.63. Summed over the polar modes, α is 6.24, and with a mean phonon of 28 meV the length √(ħ/2mω) is 14.6 Å. The polaron is bound by 198 meV, and its mass is 5.4. The polaron's binding and mass are unsure, since so strongly coupled a carrier may well trap itself and hop, which a large polaron's model doesn't describe. Another valley at M, 0.06 eV further from the gap, is left out. None of these numbers for the electrons counts as a value, since the crystal would distort.", "Holes, at a point near k = (0.33, 0.33, 0.24): the conductivity mass is 1.7, and α uses ⟨√m⟩² = 1.7. Summed over the polar modes, α is 10.17, and with a mean phonon of 28 meV the length √(ħ/2mω) is 9.0 Å. The polaron is bound by 390 meV, and its mass is 210. The polaron's binding and mass are unsure, since so strongly coupled a carrier may well trap itself and hop, which a large polaron's model doesn't describe. None of these numbers for the holes counts as a value, since the crystal would distort."]}, "run_times": {"this_property": ["r²SCAN DFPT Γ-point phonons, permittivity and Born charges with their ground state (9 atoms, 80 k-points, further k-points of its own for the field's response): 14 s on 16 vCPUs (AMD EPYC).", "r²SCAN single point with band energies, 5 runs (9 atoms, 80 k-points): from 9 s (bands at 18 k-points) to 18 s (bands at 56 k-points) on 4 vCPUs (Intel Xeon), summing to 69 s.", "r²SCAN single point with band energies (9 atoms, 80 k-points, bands at 197 k-points): 12 s on 16 vCPUs (Intel Xeon).", "Together these used 12 vCPU-minutes."]}}